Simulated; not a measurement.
{"formula": "Co20Al3B6", "space_group": "Fm-3m", "property": "orbital make-up of the electronic states", "method": {"name": "r²SCAN, with Löwdin's projections of the states", "program": "our DFT code", "known_error": "In our tests on 61 crystals, our DFT code and VASP agreed within 0.05 eV on a centre and 1 point on a share nine times in ten, but another choice of orbitals often changes a share by 10 to 60% of itself, and typically moves a centre by 0.1 eV, or by 0.3 for an early metal's d and 0.7 for a metal's p."}, "notes": ["Our DFT code projects the states on free atoms' orbitals, made orthogonal by Löwdin's method, and our own script averages over energy, so counts and shares are approximate.", "A shell's centre is the mean energy of the middle 80% of its filled states, over all its element's atoms, and its marks are the means around their 10% and 90% points. Its count includes its share of the bonds, so a formally empty shell has one too.", "Energies are from the Fermi level, and states are counted down to −12 eV, or −17 for Al 3p and B 2p. A shell may have gaps between its marks, so its centre is a mean and needn't be a level. Weight in a distant band can pull a mark far out, and the centre too.", "Densities of states are of both spins, and are converged to about 5%, except beside narrow peaks and in dips. Those at the Fermi level are averaged over about 0.1 eV, so beside a steep edge they take in its tail.", "The rest of the states lies in shells that aren't named, such as most elements' outer s, or in no orbital, as between the atoms. Most metals' empty p shells aren't projected on, so their neighbours' counts and shares take in part of that weight.", "The remaining notes are on the crystal's structure and ground state.", "r²SCAN puts the magnetic metals Cr, Fe and Co too low in energy beside many of their compounds, so one that has been made can seem unstable, most of all where that element is among its competing phases.", "r²SCAN can give a metal moments that are too large, or that the real one lacks, and can choose the wrong order."], "values": {"filled_shells": {"Co 3d": {"electrons_per_atom": 7.8, "centre_eV": -2.37, "lower_mark_eV": -4.7, "upper_mark_eV": -0.6}, "Al 3p": {"electrons_per_atom": 2.5, "centre_eV": -4.03, "lower_mark_eV": -7.9, "upper_mark_eV": -1.2}, "B 2p": {"electrons_per_atom": 2.8, "centre_eV": -4.58, "lower_mark_eV": -7.0, "upper_mark_eV": -1.8}}, "states_at_the_fermi_level_per_eV_per_atom": 0.86, "mean_states_per_eV_per_atom_in_ranges_from_the_fermi_level": {"−1.5 to 0 eV": 1.2, "−0.3 to 0 eV": 1.21, "0 to 0.3 eV": 0.62, "0 to 1.5 eV": 0.62}, "shares_at_the_fermi_level_percent": {"Co 3d": 84, "B 2p": 6, "Al 3p": 4, "the rest": 6}, "states_at_the_fermi_level_per_eV_per_atom_of_its_element": {"Co 3d": 1.04, "Al 3p": 0.32, "B 2p": 0.24}}, "structure": {"cell": {"a": 10.399}, "sites": [["Co", "32f", 0.3825, 0.3825, 0.3825], ["Co", "48h", 0, 0.172, 0.172], ["Al", "4a", 0, 0, 0], ["Al", "8c", 0.25, 0.25, 0.25], ["B", "24e", 0.2758, 0, 0]], "relaxed_in": "r²SCAN", "starting_structure": "a calculated one from the Materials Project"}, "ground_state": {"method": "r²SCAN", "program": "our DFT code", "energy_above_hull_meV_per_atom": 34, "magnetic_order": "ferromagnetic"}, "notes_on_the_results": {"notes": ["Within 1.5 eV of the Fermi level the density of states, per eV and atom and averaged over about 0.1 eV, is highest (1.82) at the lower end of that range. Within 1.5 eV of the Fermi level it is lowest (0.30) at +1.20 eV."]}, "run_times": {"this_property": ["Our DFT code, r²SCAN single point with density of states (29 atoms, 6×6×6 k-mesh, 11×11×11 k-mesh for the density of states, spin-polarised): 60 s on 16 vCPUs (AMD EPYC)."]}}